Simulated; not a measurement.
{"formula": "C10H10N2O3", "space_group": "P-1", "property": "band gap", "method": {"name": "HSE06, without phonons or spin–orbit coupling, but for the values that name the coupling", "program": "dft", "known_error": ""}, "notes": ["HSE06's band edges were sought on its k-mesh, at points where the ground state's bands lie at or near their edges, and where its own levels pointed to a narrower gap. So a place that symmetry doesn't fix is usually taken from those bands, and is only rough.", "Coordinates of k are in the reciprocal axes of the conventional cell."], "values": {"band_gap_eV": 3.05, "gap_type": "indirect", "valence_top_at": "zone-boundary point k = (0, 0.5, 0.5)", "conduction_bottom_at": "zone-boundary point k = (0, 0, 0.5)", "least_direct_gap_eV": 3.21, "least_direct_gap_at": "near k = (0, 0.11, 0.36)", "band_gap_with_spin_orbit_eV": 3.05}, "structure": {"cell": {"a": 7.445, "b": 7.213, "c": 8.632, "alpha": 65.92, "beta": 86.34, "gamma": 83.4}, "sites": [["C", "2i", 0.0099, 0.2261, 0.1986], ["C", "2i", 0.1044, 0.2054, 0.058], ["C", "2i", 0.107, 0.185, 0.3455], ["C", "2i", 0.1622, 0.6896, 0.1033], ["C", "2i", 0.1801, 0.7055, 0.817], ["C", "2i", 0.2483, 0.6454, 0.2712], ["C", "2i", 0.2614, 0.6679, 0.9712], ["C", "2i", 0.2889, 0.1211, 0.3534], ["C", "2i", 0.29, 0.1398, 0.0677], ["C", "2i", 0.3797, 0.0961, 0.215], ["H", "2i", 0.0396, 0.2043, 0.4537], ["H", "2i", 0.0911, 0.2481, 0.8064], ["H", "2i", 0.2109, 0.388, 0.5604], ["H", "2i", 0.2198, 0.6909, 0.5829], ["H", "2i", 0.3602, 0.0927, 0.4674], ["H", "2i", 0.3597, 0.1263, 0.9582], ["H", "2i", 0.3864, 0.312, 0.6619], ["H", "2i", 0.4042, 0.6205, 0.9892], ["H", "2i", 0.404, 0.6064, 0.7133], ["H", "2i", 0.5223, 0.0424, 0.2244], ["O", "2i", 0.1418, 0.6508, 0.3883], ["O", "2i", 0.2694, 0.2691, 0.6516], ["O", "2i", 0.4167, 0.606, 0.277], ["N", "2i", 0.0155, 0.2503, 0.911], ["N", "2i", 0.2765, 0.6788, 0.6915]], "relaxed_in": "r²SCAN+rVV10", "starting_structure": "a measured one from the Crystallography Open Database"}, "ground_state": {"method": "r²SCAN+rVV10", "program": "dft", "energy_above_hull_meV_per_atom": 137, "band_gap_eV": 2.39, "magnetic_order": "none"}, "notes_on_the_results": {"notes": ["Spin–orbit coupling doesn't change the gap in r²SCAN on this structure, and so is taken not to change HSE06's.", "The remaining notes are on the crystal's structure and ground state.", "Its volume ends 7% smaller than in the measured structure from which it began. The calculation leaves out thermal and zero-point expansion."]}, "run_times": {"this_property": ["HSE06 single point with band energies (50 atoms, 24 k-points, bands at 5 k-points): 38 s on 16 vCPUs (AMD EPYC).", "r²SCAN single point, 2 runs (50 atoms): 5 s (24 k-points) and 16 s (120 k-points) on 16 vCPUs (AMD EPYC).", "r²SCAN single point with band energies, 2 runs (50 atoms, 24 k-points): 8 s (bands at 29 k-points) and 24 s (bands at 105 k-points) on 16 vCPUs (AMD EPYC).", "r²SCAN+SOC single point with band energies (50 atoms, 24 k-points, with a search for the band edges over many further k-points): 21 s on 16 vCPUs (AMD EPYC).", "Together these used 30 vCPU-minutes.", "Of these, the runs added for a study of the band edges with spin–orbit coupling (methods run: r²SCAN, r²SCAN+SOC) used 20 vCPU-minutes.", "A calculation may also rest on runs that weren't added for it."]}}